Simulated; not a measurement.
{"formula": "Ba6In2Sn", "space_group": "Immm", "property": "electric field gradients and quadrupole couplings", "method": {"name": "r²SCAN", "program": "dft", "known_error": "These runs use the DFT code's usual PAW data, as the ground state did."}, "notes": ["The gradients are for atoms at rest. Vzz is the tensor's principal value of largest size. A coupling is the size of eQVzz/h, for the isotope's tabulated quadrupole moment Q (Stone, IAEA, INDC(NDS)-0833, 2021). A site's number counts its element's sites in the structure's order.", "Spin–orbit coupling is left out, which can move the gradients at and beside In and Sn. In our tests it moved some heavy elements' by next to nothing, and Bi's in Bi₂Se₃ by over half.", "The gradients are those of the magnetic state, whose order, uneven filling of the orbitals or slight distortion can give a site a gradient or an asymmetry that the structure's symmetry forbids. Where it makes a site's atoms differ, the largest is given. An NQR line leaves out the hyperfine field of that order, which would split it."], "caution": "Some of these results are doubtful; see the notes after them.", "structure": {"cell": {"a": 11.332, "b": 11.824, "c": 12.667}, "sites": [["Ba", "8l", 0, 0.3128, 0.2503], ["Ba", "8m", 0.1915, 0, 0.1585], ["Ba", "8n", 0.2721, 0.3263, 0], ["In", "4g", 0, 0.171, 0], ["In", "4i", 0, 0, 0.3822], ["Sn", "2b", 0, 0.5, 0.5], ["Sn", "2d", 0.5, 0, 0.5]], "relaxed_in": "r²SCAN", "starting_structure": "a calculated one from the Alexandria database"}, "values": {"sites": {"Ba1": {"Vzz_1e21_V_per_m2": 11.8, "asymmetry": 0.82, "isotope": "137Ba", "quadrupole_coupling_size_MHz": 67.4, "highest_NQR_line_MHz": 37.3}, "Ba2": {"Vzz_1e21_V_per_m2": 4.96, "asymmetry": 0.74, "isotope": "137Ba", "quadrupole_coupling_size_MHz": 28.3, "highest_NQR_line_MHz": 15.4}, "Ba3": {"Vzz_1e21_V_per_m2": -12.3, "asymmetry": 0.18, "isotope": "137Ba", "quadrupole_coupling_size_MHz": 70.0, "highest_NQR_line_MHz": 35.2}, "In1": {"Vzz_1e21_V_per_m2": 17.1, "asymmetry": 0.14, "Vzz_axis": "along b (towards a neighbouring Sn)", "isotope": "115In", "quadrupole_coupling_size_MHz": 319, "highest_NQR_line_MHz": 53.0}, "In2": {"Vzz_1e21_V_per_m2": -6.18, "asymmetry": 0.62, "Vzz_axis": "along c (towards a neighbouring In)", "isotope": "115In", "quadrupole_coupling_size_MHz": 115, "highest_NQR_line_MHz": 18.6}, "Sn1": {"Vzz_1e21_V_per_m2": -6.22, "asymmetry": 0.72}, "Sn2": {"Vzz_1e21_V_per_m2": 13.3, "asymmetry": 0.62}}}, "ground_state": {"method": "r²SCAN", "program": "dft", "energy_above_hull_meV_per_atom": 87, "magnetic_order": "ferromagnetic", "kind_of_order_is_decided_in_this_method": false}, "notes_on_the_results": {"notes": ["At Ba1, Ba2, Ba3, Sn1 and Sn2, a coarser mesh of k-points may change the gradient by up to a quarter, or by 0.04 × 10²¹ V/m² where it is small.", "Where the asymmetry is near 1, Vzz's sign and axis say little.", "The remaining notes are on the crystal's structure and ground state.", "DFT often gives a metal weak moments that the real one lacks, so this one's may not be real."]}, "run_times": {"this_property": ["r²SCAN single point with electric field gradients (18 atoms, 6×6×6 k-mesh, spin-polarised): 1.7 min on 16 vCPUs (Intel Xeon).", "r²SCAN single point with electric field gradients on a coarser k-mesh as a check (18 atoms, 108 k-points, spin-polarised): 86 s on 16 vCPUs (Intel Xeon).", "Together these used 50 vCPU-minutes."]}}